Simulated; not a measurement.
{"formula": "AgCuCdGeSe4", "space_group": "I-4", "property": "Seebeck coefficient against doping and temperature", "of": {"carriers": "electrons"}, "method": {"name": "Boltzmann equation at a constant relaxation time, on r²SCAN's bands with spin–orbit coupling and without rVV10", "program": "The DFT code and BoltzTraP2 26.3.1", "known_error": "In our tests on six undoped semimetals at 300 K, it had the wrong sign in four, and missed the measured coefficients by 9 to 177 μV/K. In later tests with the DFT code on ScAs and WSi₂, whose bands overlap by over 1 eV, it had the right signs, and missed their small coefficients by up to 7 μV/K. In our tests on 18 doped crystals with gaps under 1 eV in r²SCAN, it missed 76 measured coefficients by 24 μV/K in the median, and nine in ten by under 100."}, "notes": ["BoltzTraP2 interpolated the bands from 186 k-points that symmetry leaves distinct, and misses further points near the edges by about 4 meV.", "The undoped values hang on the gap, and the coefficient above all on the assumption that electrons and holes have the same relaxation time.", "Each mass is that of one parabolic band with as many electrons and the same conductivity or Seebeck coefficient. Those are of the electrons alone, and count the undoped crystal's own among them.", "The values without an axis are for grains of all orientations side by side.", "While one sign of carrier conducts, the coefficient depends on how the relaxation time changes with energy, and not on its length. The second set of values has scattering in proportion to the density of states, which in doped crystals missed measurements by more, nearly always falling short, and sometimes had the wrong sign.", "Doping only moves the Fermi level in the static crystal's bands, which is crude at 10²¹ per cm³. Phonon drag and polarons are left out, and whether the crystal can be so doped or so heated isn't calculated.", "The remaining notes are on the crystal's structure and ground state.", "r²SCAN+rVV10 puts Cu's and Ag's filled d levels too high, so such a compound's gap is typically 0.6 to 1.1 eV too narrow, and can close."], "caution": "Some of these results are doubtful; see the notes after them.", "values": {"net_doping_per_cm3": [1e+18, 1e+19, 1e+20, 1e+21], "seebeck_coefficient_microvolt_per_K": {"300 K": [-125, -51, null, null], "600 K": [-115, -99, null, null], "900 K": [-86, -111, -96, null]}, "seebeck_coefficient_with_scattering_by_density_of_states_microvolt_per_K": {"300 K": [-53, -4, null, null], "600 K": [-69, -19, null, null], "900 K": [-54, -34, 26, null]}, "seebeck_coefficient_by_axis_microvolt_per_K": {"a": {"300 K": [-124, -50, null, null], "600 K": [-113, -98, null, null], "900 K": [-83, -110, -101, null]}, "c": {"300 K": [-129, -53, null, null], "600 K": [-120, -102, null, null], "900 K": [-91, -113, -85, null]}}, "conductivity_over_relaxation_time_1e18_per_ohm_m_s": {"300 K": [0.43, 2.4, null, null], "600 K": [0.84, 2.3, null, null], "900 K": [1.9, 2.6, 10, null]}, "conductivity_over_relaxation_time_by_axis_1e18_per_ohm_m_s": {"a": {"300 K": [0.44, 2.4, null, null], "600 K": [0.85, 2.3, null, null], "900 K": [1.9, 2.6, 10, null]}, "c": {"300 K": [0.4, 2.4, null, null], "600 K": [0.82, 2.3, null, null], "900 K": [1.9, 2.6, 10, null]}}, "undoped_seebeck_coefficient_microvolt_per_K": {"300 K": -176, "600 K": -103, "900 K": -80}, "undoped_seebeck_coefficient_with_scattering_by_density_of_states_microvolt_per_K": {"300 K": -158, "600 K": -79, "900 K": -57}, "undoped_seebeck_coefficient_by_axis_microvolt_per_K": {"a": {"300 K": -175, "600 K": -101, "900 K": -78}, "c": {"300 K": -180, "600 K": -108, "900 K": -86}}, "undoped_conductivity_over_relaxation_time_1e18_per_ohm_m_s": {"300 K": 0.1, "600 K": 0.74, "900 K": 1.9}, "undoped_conductivity_over_relaxation_time_by_axis_1e18_per_ohm_m_s": {"a": {"300 K": 0.11, "600 K": 0.75, "900 K": 1.9}, "c": {"300 K": 0.094, "600 K": 0.71, "900 K": 1.8}}, "undoped_carriers_of_each_sign_per_cm3": {"300 K": 1.9e+17, "600 K": 2.2e+18, "900 K": 8e+18}, "fermi_level_above_the_conduction_band_bottom_eV": {"300 K": [0.07, 0.23, null, null], "600 K": [0.09, 0.21, null, null], "900 K": [0.15, 0.2, 0.5, null]}, "conductivity_mass_in_electron_masses": {"300 K": [0.067, 0.12, null, null], "600 K": [0.096, 0.13, null, null], "900 K": [0.14, 0.15, 0.28, null]}, "seebeck_mass_in_electron_masses": {"300 K": [0.049, 0.08, null, null], "600 K": [0.067, 0.086, null, null], "900 K": [0.095, 0.11, 0.25, null]}, "highest_power_factor_over_relaxation_time_1e10_W_per_m_K2_s": {"300 K": 0.68, "600 K": 3.3, "900 K": 9.2}, "doping_at_that_power_factor_per_cm3": {"300 K": 2e+18, "600 K": 8e+19, "900 K": 1e+20}, "seebeck_coefficient_at_that_power_factor_microvolt_per_K": {"300 K": -104, "600 K": -60, "900 K": -96}, "with_a_coefficient_of_at_least_100_microvolt_per_K": {"highest_power_factor_over_relaxation_time_1e10_W_per_m_K2_s": {"600 K": 2.2, "900 K": 6.5}, "doping_at_that_power_factor_per_cm3": {"600 K": 1e+19, "900 K": 5e+19}, "seebeck_coefficient_at_that_power_factor_microvolt_per_K": {"600 K": -100, "900 K": -100}}, "gap_of_these_bands_eV": 0.11}, "structure": {"cell": {"a": 5.863, "c": 11.303}, "sites": [["Ag", "2a", 0, 0, 0], ["Cu", "2b", 0, 0, 0.5], ["Cd", "2c", 0, 0.5, 0.25], ["Ge", "2d", 0, 0.5, 0.75], ["Se", "8g", 0.2134, 0.2544, 0.6222]], "relaxed_in": "r²SCAN+rVV10", "starting_structure": "a calculated one from the Open Quantum Materials Database"}, "ground_state": {"method": "r²SCAN+rVV10", "program": "dft", "energy_above_hull_meV_per_atom": 13, "magnetic_order": "none"}, "notes_on_the_results": {"notes": ["The undoped crystal's own electrons and holes change the coefficient by 10 μV/K or more up to 10¹⁸ per cm³ at 600 K and up to 10¹⁹ at 900 K, and the second set's often at heavier doping and lower temperature too. Those values hang on the gap, and on giving electrons and holes the same relaxation time. r²SCAN usually makes a gap too narrow. HSE06 gives these bands a gap of 0.76 eV.", "The bands have a gap of 0.11 eV, against a gap of 0.16 eV without spin–orbit coupling. A narrow gap or an overlap can change much with the method, and these results with it.", "Within 0.3 eV of their bottom, the conduction bands have minima at Γ (one valley).", "A null Seebeck coefficient at one doping is where the Fermi level would lie over 0.5 eV beyond the gap, which wasn't calculated.", "The highest power factor is sought among the dopings of 10¹⁷ to 10²¹ per cm³ that give the coefficient the carriers' own sign, and leave the Fermi level within 0.5 eV of the gap. At 600 and 900 K it is still rising at one of those limits. At 600 and 900 K its coefficient is under 100 μV/K in size, so the carriers' own conduction of heat would leave a poor thermoelectric."]}, "run_times": {"this_property": ["r²SCAN single point, 2 runs (8 atoms): 11 s (4×4×4 k-mesh) and 22 s (200 k-points) on 4 vCPUs (AMD EPYC).", "r²SCAN single point with band energies, 2 runs (8 atoms, 128 k-points): 16 s (bands at 3 k-points) and 35 s (bands at 97 k-points) on 4 vCPUs (AMD EPYC).", "r²SCAN+SOC single point with band energies, 4 runs (8 atoms, 5×5×5 k-mesh): from 20 s (bands at 15 k-points) to 40 s (bands at 92 k-points) on 16 vCPUs (AMD EPYC), summing to 2.1 min.", "BoltzTraP2, band interpolation and Boltzmann transport (8 atoms, 10 bands, 186 irreducible k-points): 11 s on 4 vCPUs (AMD EPYC).", "BoltzTraP2, band interpolation and search for valleys (8 atoms, 10 bands, 186 irreducible k-points): 10 s on 4 vCPUs (AMD EPYC).", "Together these used 41 vCPU-minutes."]}}